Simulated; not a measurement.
{"formula": "K2AgNbS4", "space_group": "Fddd", "property": "Seebeck coefficient against doping and temperature", "of": {"carriers": "holes"}, "method": {"name": "Boltzmann equation at a constant relaxation time, on HSE06's bands with spin–orbit coupling, as our own script fitted them to its levels and r²SCAN's", "program": "The DFT code and BoltzTraP2 26.3.1", "known_error": "In our only tests with gaps over 1 eV in r²SCAN, on three oxides and TiCoSb, whose gaps reach 2.2 eV, it fell short of all 14 measured coefficients, typically by a third. Our checks add no k-points between the lines that a note describes, so a value can occasionally be off by several times what they show, above all where many bands cross near an edge, as in a supercell."}, "notes": ["Each mass is that of one parabolic band with as many holes and the same conductivity or Seebeck coefficient.", "The values without an axis are for grains of all orientations side by side.", "While one sign of carrier conducts, the coefficient depends on how the relaxation time changes with energy, and not on its length. The second set of values has scattering in proportion to the density of states, which in doped crystals missed measurements by more, nearly always falling short, and sometimes had the wrong sign.", "Doping only moves the Fermi level in the static crystal's bands, which is crude at 10²¹ per cm³. Phonon drag and polarons are left out, and whether the crystal can be so doped or so heated isn't calculated.", "The remaining notes are on the crystal's structure and ground state.", "r²SCAN+rVV10 puts Cu's and Ag's filled d levels too high, so such a compound's gap is typically 0.6 to 1.1 eV too narrow, and can close."], "caution": "Some of these results are doubtful; see the notes after them.", "structure": {"origin_choice": 2, "cell": {"a": 5.889, "b": 13.079, "c": 22.374}, "sites": [["K", "16g", 0.125, 0.125, 0.4434], ["Ag", "8a", 0.125, 0.125, 0.125], ["Nb", "8b", 0.125, 0.125, 0.625], ["S", "32h", 0.0904, 0.2701, 0.9343]], "relaxed_in": "r²SCAN+rVV10", "starting_structure": "a measured one from the Crystallography Open Database"}, "values": {"net_doping_per_cm3": [1e+18, 1e+19, 1e+20, 1e+21], "seebeck_coefficient_microvolt_per_K": {"300 K": [604, 407, 216, 71], "600 K": [699, 501, 306, 133], "900 K": [754, 556, 359, 174]}, "seebeck_coefficient_with_scattering_by_density_of_states_microvolt_per_K": {"300 K": [550, 352, 164, 24], "600 K": [638, 440, 245, 79], "900 K": [694, 495, 299, 119]}, "seebeck_coefficient_by_axis_microvolt_per_K": {"a": {"300 K": [614, 416, 227, 87], "600 K": [718, 519, 324, 149], "900 K": [771, 573, 375, 187]}, "b": {"300 K": [594, 396, 203, 29], "600 K": [667, 469, 272, 94], "900 K": [717, 518, 321, 137]}, "c": {"300 K": [585, 388, 194, 38], "600 K": [658, 459, 262, 78], "900 K": [701, 503, 305, 115]}}, "conductivity_over_relaxation_time_1e18_per_ohm_m_s": {"300 K": [0.02, 0.2, 1.9, 15], "600 K": [0.016, 0.16, 1.6, 13], "900 K": [0.013, 0.13, 1.3, 12]}, "conductivity_over_relaxation_time_by_axis_1e18_per_ohm_m_s": {"a": {"300 K": [0.035, 0.35, 3.4, 32], "600 K": [0.032, 0.32, 3.2, 30], "900 K": [0.029, 0.29, 2.9, 27]}, "b": {"300 K": [0.015, 0.15, 1.4, 8.1], "600 K": [0.01, 0.1, 0.98, 6.6], "900 K": [0.0072, 0.072, 0.7, 5.4]}, "c": {"300 K": [0.0092, 0.091, 0.86, 4.6], "600 K": [0.0059, 0.059, 0.56, 3.6], "900 K": [0.0039, 0.039, 0.38, 2.7]}}, "fermi_level_below_the_valence_band_top_eV": {"300 K": [-0.12, -0.06, 0.01, 0.13], "600 K": [-0.3, -0.18, -0.05, 0.1], "900 K": [-0.5, -0.32, -0.14, 0.07]}, "conductivity_mass_in_electron_masses": {"300 K": [1.4, 1.4, 1.5, 1.9], "600 K": [1.8, 1.8, 1.8, 2.1], "900 K": [2.1, 2.1, 2.1, 2.4]}, "seebeck_mass_in_electron_masses": {"300 K": [2.4, 2.4, 2.4, 2.4], "600 K": [2.5, 2.5, 2.5, 2.6], "900 K": [2.5, 2.5, 2.5, 2.5]}, "highest_power_factor_over_relaxation_time_1e10_W_per_m_K2_s": {"300 K": 10, "600 K": 24, "900 K": 36}, "doping_at_that_power_factor_per_cm3": {"300 K": 2e+20, "600 K": 7e+20, "900 K": 1e+21}, "seebeck_coefficient_at_that_power_factor_microvolt_per_K": {"300 K": 151, "600 K": 153, "900 K": 174}, "gap_of_these_bands_eV": 3.06}, "ground_state": {"method": "r²SCAN+rVV10", "program": "dft", "energy_above_hull_meV_per_atom": 0, "magnetic_order": "none"}, "notes_on_the_results": {"notes": ["The bands are r²SCAN's, corrected by a fit to HSE06's own levels at 36 k-points. Near the edges the fit misses a point that is left out of it by about 6 meV, on average.", "The bands have a gap of 3.06 eV, against a gap of 2.41 eV in r²SCAN with spin–orbit coupling.", "Within 0.3 eV of their top, the valence bands have maxima at a point near k = (0.47, 0, 0) (2 valleys), at a point near k = (0.53, 0, 1) (2 valleys, 0.10 eV lower) and at a point near k = (0.49, 0.57, 0.01) (4 valleys, 0.20 eV lower). Here k is in the reciprocal axes of the conventional cell. Valleys with a barrier of under 15 meV between them count as one. Where two bands cross, the interpolation can make the crossing look like a valley.", "The sums count the calculated bands' states within 1.2 eV of the band edges, with BoltzTraP2's limit on the Fermi function's argument (fd._FD_XMAX) set to 60. For the second set, our script finds the mean squared velocity at each energy in bins of 0.005 meV, on up to eight randomly shifted k-meshes.", "BoltzTraP2 interpolated the bands from 428 k-points that symmetry leaves distinct, and misses further points near the edges by about 1 meV. The crystal's lattice planes lie up to 11.2 Å apart, so each k-point near a band edge was put on a line of 16 across the zone, at right angles to those planes. As a check, the sums were repeated with lines of half as many, and with a Fourier series that is smoother from one line to the next, each time with other random shifts. That changes the given tables of Seebeck coefficients and conductivities by 5% or less, with a coefficient's size taken as at least 86 μV/K and at most 500.", "The highest power factor is sought among the dopings of 10¹⁷ to 10²¹ per cm³ that give the coefficient the carriers' own sign, and leave the Fermi level within 0.5 eV of the gap. At 900 K it is still rising at one of those limits."]}, "run_times": {"this_property": ["r²SCAN single point, 2 runs (16 atoms): 11 s (20 k-points) and 24 s (120 k-points) on 4 vCPUs (AMD EPYC).", "r²SCAN single point with band energies, 2 runs (16 atoms, 20 k-points): 9 s (bands at 40 k-points) and 11 s (bands at 42 k-points) on 16 vCPUs (AMD EPYC).", "r²SCAN single point with band energies (16 atoms, 20 k-points, bands at 28 k-points): 18 s on 4 vCPUs (AMD EPYC).", "r²SCAN+SOC single point with band energies, 4 runs (16 atoms, 20 k-points): from 20 s (bands at 6 k-points) to 1.7 min (bands at 89 k-points) on 16 vCPUs (Intel Xeon), summing to 3.4 min.", "Gaussian-process model of a hybrid's correction to the bands, 3 runs: 1 s each on 4 vCPUs (AMD EPYC), summing to 3 s.", "HSE06+SOC single point with band energies, 3 runs (16 atoms, 12 k-points, light settings): from 2.0 min to 3.4 min (both of those: bands at 9 k-points) on 32 vCPUs (Intel Xeon), summing to 8.4 min.", "r²SCAN+SOC single point with band energies, 4 runs (16 atoms, 20 k-points, bands at 83 k-points): 1.7 to 2.5 min each on 16 vCPUs (Intel Xeon), summing to 8.1 min.", "BoltzTraP2, band interpolation and Boltzmann transport, 3 runs (16 atoms, 16 bands): from 13 s to 18 s (both of those: 428 irreducible k-points) on 4 vCPUs (Intel Xeon), summing to 44 s.", "BoltzTraP2, band interpolation and search for valleys (16 atoms, 16 bands, 102 irreducible k-points): 3 s on 4 vCPUs (Intel Xeon).", "Together these used 7.8 vCPU-hours."]}}